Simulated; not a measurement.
{"formula": "PdSn2", "space_group": "I4_1/acd", "property": "relaxed structure and ground state", "method": {"name": "optB86b-vdW", "program": "VASP 6.6.1", "in_general": "The crystal is relaxed with density functional theory in VASP, a plane-wave PAW code, using optB86b-vdW, a nonlocal van der Waals functional, with spin. DFT starts from a learned potential's guess (PET-MAD or PET-OMat) where that lies near the starting structure, and from the starting structure too where the guess goes far. A few collinear magnetic orders are tried wherever a moment survives, and the relaxation keeps the starting symmetry unless such an order lowers it. All this is at 0 K, for perfectly ordered crystals, without zero-point energy, spin–orbit coupling or a Hubbard U. VASP gives the energies, forces and stresses, and our own optimiser moves the atoms and the cell, with the stress corrected for the finite cutoff."}, "structure": {"origin_choice": 2, "cell": {"a": 6.543, "c": 24.637}, "sites": [["Pd", "16d", 0, 0.25, 0.3169], ["Sn", "16e", 0.248, 0, 0.25], ["Sn", "16f", 0.1581, 0.4081, 0.125]], "relaxed_in": "optB86b-vdW", "starting_structure": "a measured one from the Crystallography Open Database", "before_relaxation": {"space_group": "I4_1/acd", "origin_choice": 2, "cell": {"a": 6.491, "c": 24.353}, "sites": [["Pd", "16d", 0, 0.25, 0.3167], ["Sn", "16e", 0.2474, 0, 0.25], ["Sn", "16f", 0.1578, 0.4078, 0.125]]}}, "values": {"volume_Å3_per_atom": 21.97, "density_g_per_cm3": 8.66, "formation_energy_eV_per_atom": -0.391, "band_gap_eV": 0.0, "magnetic_order": "none"}, "measured": ["Measured at an unlisted temperature: a = 6.491 Å and c = 24.353 Å (Solid State Sciences 6, 147, 2004; COD 1536200). The relaxed volume is 2.8% larger. In the measured cell, the relaxed fractional coordinates put every atom within 0.01 Å of its measured place."], "notes_on_the_results": {"notes": ["Relaxed PdSn₂: space group I4_1/acd, 24 atoms in the primitive cell, 21.97 Å³ per atom, 8.66 g/cm³", "Neighbours: Pd has 8 Sn (2 at 2.83 and 6 at 2.85 Å) and 1 Pd at 2.86 Å. Sn1 has 4 Pd (2 at 2.83 and 2 at 2.85 Å) and 6 Sn (2 at 3.20 and 4 at 3.27 Å). Sn2 has 4 Pd at 2.85 Å and 3 Sn (1 at 2.93 and 2 at 3.20 Å).", "Formation energy: −0.391 eV per atom, from fcc Pd (space group Fm-3m, ferromagnetic in optB86b-vdW, unlike the real metal) and white Sn (space group I4_1/amd; optB86b-vdW puts this form 23 meV per atom lower than grey Sn).", "Magnetism: no moments. No lower state came from starting with parallel spins.", "Band gap (optB86b-vdW): none, so it is a metal. The density of states at the Fermi level, averaged over about 0.1 eV, is 0.39 per eV per atom."]}, "run_times": {"this_calculation": ["The learned potential PET-MAD, first guess at the structure, which DFT may not use (24 atoms): 11 s on 4 vCPUs (AMD EPYC).", "VASP, optB86b-vdW single point, 4 runs (24 atoms): from 2.3 min (9 k-points, spin-polarised, light settings) to 6.1 min (100 k-points) on 32 vCPUs, summing to 18 min.", "The learned potential PET-OMat, finite-difference Hessian to precondition DFT's relaxation (24 atoms): 7 s on 4 vCPUs (Intel Xeon).", "VASP, optB86b-vdW relaxation (24 atoms, 75 k-points, 4 steps): 18 min on 32 vCPUs (AMD EPYC).", "VASP, optB86b-vdW single point with band energies (24 atoms, 100 k-points, bands at 49 k-points): 21 min on 32 vCPUs (AMD EPYC).", "Together these used 31 vCPU-hours."]}}